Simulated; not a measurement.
{"formula": "Ti2Bi", "space_group": "I4/mmm", "property": "altermagnetism and spin splitting", "method": {"name": "r²SCAN", "program": "dft", "known_error": "Its classing of a given order agreed with a second analysis for all 137 antiferromagnets in our tests, so it is as sure as the calculated order and structure."}, "notes": ["These values belong to the calculated collinear order, which may well not be the real one, and another order would have others.", "The values leave out spin–orbit coupling.", "The remaining notes are on the crystal's structure and ground state.", "r²SCAN can give a metal moments that are too large, or that the real one lacks, and can choose the wrong order."], "caution": "The crystal's structure or ground state is in some doubt; see the notes after the results.", "values": {"is_altermagnet": false, "largest_spin_moment_within_a_sphere_μB": 1.38}, "structure": {"cell": {"a": 4.326, "c": 13.818}, "sites": [["Ti", "4c", 0, 0.5, 0], ["Ti", "4e", 0, 0, 0.1314], ["Bi", "4e", 0, 0, 0.3507]], "relaxed_in": "r²SCAN", "starting_structure": "a calculated one from the Materials Project"}, "ground_state": {"method": "r²SCAN", "program": "dft", "energy_above_hull_meV_per_atom": 0, "magnetic_order": "antiferromagnetic"}, "notes_on_the_results": {"notes": ["In the calculated order, spins are opposed in all of the Ti2–Ti2 pairs at 3.63 Å and in all at 4.33 Å. An element's sites are numbered as they come in the structure. The real crystal's pattern can be another.", "It isn't an altermagnet, since a translation takes one spin's atoms to the other's, which makes the two spins' bands the same at every k-point. None of the orders that were searched is one.", "The remaining notes are on the crystal's structure and ground state.", "Learned potentials relaxed some other structures of this formula and put them higher, and DFT didn't calculate them, so one may still be lower."]}}